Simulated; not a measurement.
{"material": "amorphous SiO₂/largely crystalline HfO₂ with an oxide layer of 50% Ho and 50% Tl", "family": "dipole layers between amorphous silica and largely crystalline hafnia", "design": {"dopant": "Ho", "codopant": "Tl", "share": 50}, "added_cations_1e14_per_cm2": {"Ho": 3.63, "Tl": 3.63}, "method": "Learned potentials made this structure. NEP89 quenched the two films, and PET-MAD relaxed them, and then, with every mass set to 25 u, melted the middle of the stack at 5000 K, held it at 3200 K for 4.5 ps, cooled it to 1400 K in 9 ps and then to 100 K, and relaxed it. r²SCAN in our DFT code at 500 eV (PAW, Γ point, dipole correction) then relaxed it for up to 12 steps, towards 0.12 eV/Å. Atoms tagged 0 stayed where the potentials put them, and those tagged 2 moved as one body. The undoped stacks' and crystalline oxides' values were calculated beforehand in our DFT code, with the same PAW files. A threshold shift is the vacuum step of a blank, which is the same stack with a layer of HfO₂, less this stack's. The learned potential is poor for open 4f shells, so it melted Y in place of Ho, and only the DFT relaxation tells the two apart. There Ho is trivalent, with its 4f electrons held in the core, so their levels are left out of the gap.", "check_against_measurements": "This method missed its check: for six elements, differences between mean shifts were 0.32 V off, where 0.25 was allowed and predicting no change gives 0.44. That supports a large change's direction, and not its size. The other quantities are unchecked. No measured shift was compared for Ho. No measured shift was compared for Tl.", "limits": "There is no silicon channel, gate metal or fixed charge, and the layer was put at the interface by hand. The potentials have no explicit long-range electrostatics. PET-MAD's energies favour large dipoles more than r²SCAN's do, so it probably exaggerates differences between layers. The slab's free faces can set its gap. The melt's height is fixed by an assumed volume for each oxide, which the added thickness mostly repeats.", "note": "This is one small glass. Its step scatters from glass to glass by 0.6 to 1.2 V, depending on the layer, so only the mean of many is a prediction. A state's shares are as our DFT code divides it among the atoms, and another division would give other shares.", "caution": "Some of these results are doubtful; see the notes after them.", "zero_of_the_shifts": "The blank only adds HfO₂ to HfO₂, which should shift nothing, yet its vacuum step lies 0.26 ± 0.05 V from that of the stack with no layer, for an unknown cause. So the zero of these shifts is unsure by about that much, and those from the blank were mostly more negative than the measured ones.", "threshold_shift_of_all_cells_V": {"mean": -0.807, "standard_error": 0.076, "cells": 126, "mean_from_the_stack_with_no_layer": -0.536}, "r2SCAN": {"vacuum_step_hafnia_less_silica_eV": -0.216, "slab_gap_eV": 3.66, "highest_filled_state_shares": {"O": 0.66, "Si": 0.0, "Hf": 0.03, "Tl": 0.29, "Ho": 0.01}, "lowest_empty_state_shares": {"O": 0.38, "Si": 0.02, "Hf": 0.19, "Tl": 0.39, "Ho": 0.01}, "threshold_shift_V": -1.277, "largest_force_left_eV_per_angstrom": 0.426, "dopants": {"Ho": {"effective_coordination_number": 4.96, "oxygen_bond_angstrom": 2.21, "share_of_its_oxygens_on_Si": 0.67, "share_of_its_oxygens_on_Hf": 0.33}, "Tl": {"effective_coordination_number": 3.17, "oxygen_bond_angstrom": 2.584, "share_of_its_oxygens_on_Si": 0.38, "share_of_its_oxygens_on_Hf": 0.77}}, "Si_O_Si_bridges": 42, "oxygens_on_one_Si": 12, "O_O_bonds": 0}, "HSE06_on_that_structure": {"vacuum_step_hafnia_less_silica_eV": -0.273, "slab_gap_eV": 4.298}, "structure_from_the_learned_potentials": {"cell_angstrom": [10.5, 10.5, 29.0], "elements": "O Si Si O O Si Si O O Si O O Si O O O O O Si O O O O O O O O O Si O O Si O O O Si Si O O O Si O O O Si O O Si O O Si Si Si O Si O O O O Si O O Si Si Si O Si Si O O O O Hf Hf O Hf Hf O O O Hf Hf O O O O O O O O O O Hf O O O Hf Hf Hf O O O O O O Hf O Hf O O O O O O O O O Hf Hf Hf O O O Hf O O O Hf O O Hf Hf Hf O O Hf O O Hf O O Hf O Hf Tl Tl Ho O O Tl Tl Ho O O O O Ho Ho O O", "tags": "1000101111101001001100001010101011101111000010000101110001101010001001101211121122121222121222211212211122211212112222212111111212112122221111221111111111111111", "positions_angstrom": [[10.432, 0.071, 9.949], [2.773, 7.508, 6.078], [5.548, 6.995, 6.882], [3.584, 1.217, 7.823], [2.445, 1.756, 10.35], [3.217, 6.475, 8.589], [10.384, 6.51, 10.147], [0.579, 3.052, 11.945], [3.962, 10.217, 10.05], [2.041, 0.846, 14.352], [7.588, 2.609, 9.228], [2.497, 7.604, 7.678], [2.113, 2.634, 11.682], [8.548, 8.969, 5.92], [0.393, 4.509, 6.657], [9.135, 9.4, 11.821], [6.854, 7.806, 7.394], [10.115, 5.268, 9.02], [3.736, 1.176, 9.445], [0.528, 1.271, 14.389], [9.142, 8.653, 8.491], [6.147, 5.694, 6.121], [2.276, 0.732, 5.691], [8.913, 0.657, 7.458], [0.915, 5.812, 11.179], [10.33, 0.14, 5.313], [8.562, 4.074, 11.772], [8.212, 4.478, 7.364], [9.084, 0.181, 10.877], [4.796, 1.503, 5.541], [6.492, 5.516, 12.864], [2.027, 4.667, 6.611], [3.27, 6.442, 10.223], [9.073, 1.516, 11.727], [4.974, 2.174, 9.842], [0.05, 9.358, 8.911], [6.08, 3.251, 9.395], [2.675, 1.746, 12.976], [2.31, 9.855, 13.796], [6.871, 8.16, 11.716], [6.69, 4.342, 6.821], [7.545, 0.778, 5.197], [4.416, 7.71, 5.926], [2.776, 3.269, 6.201], [6.422, 1.617, 13.898], [5.593, 3.934, 7.964], [2.401, 5.958, 5.643], [9.656, 5.201, 7.472], [9.346, 6.672, 6.862], [6.47, 2.89, 12.913], [8.824, 0.057, 5.926], [9.525, 2.914, 12.407], [8.424, 7.96, 12.103], [0.6, 7.923, 9.643], [1.202, 10.078, 6.018], [2.55, 5.073, 8.099], [4.798, 6.534, 8.243], [9.11, 6.858, 11.108], [2.891, 4.041, 11.459], [6.364, 1.635, 5.954], [6.194, 4.342, 10.617], [6.475, 1.238, 7.536], [6.97, 4.21, 12.1], [3.366, 1.736, 6.308], [7.773, 1.135, 8.52], [0.888, 9.844, 7.609], [2.47, 5.609, 11.469], [8.456, 7.984, 7.186], [6.737, 3.186, 5.709], [3.146, 6.269, 12.731], [7.838, 0.166, 9.815], [1.851, 8.677, 5.425], [4.718, 3.254, 19.381], [4.555, 2.184, 23.377], [6.52, 2.13, 18.999], [9.875, 0.544, 18.188], [1.28, 8.746, 19.641], [2.804, 1.036, 23.801], [9.639, 2.045, 19.632], [4.274, 4.801, 18.112], [2.802, 10.101, 22.274], [6.307, 10.1, 22.272], [6.29, 10.02, 20.248], [4.555, 3.437, 21.795], [9.793, 6.501, 16.283], [6.307, 8.727, 23.742], [9.805, 8.726, 23.753], [8.066, 8.689, 21.79], [8.432, 7.863, 13.749], [2.803, 6.288, 23.802], [6.152, 7.663, 19.262], [4.555, 0.712, 21.986], [9.802, 4.846, 22.278], [8.054, 5.965, 21.982], [6.306, 1.035, 23.8], [2.854, 9.942, 20.195], [7.821, 8.756, 19.686], [4.554, 7.434, 23.374], [2.585, 5.788, 18.652], [1.047, 8.688, 21.79], [8.057, 3.439, 21.793], [8.707, 7.49, 18.414], [4.528, 2.158, 17.574], [0.942, 1.898, 17.879], [1.054, 0.716, 21.985], [2.801, 4.848, 22.28], [4.553, 5.962, 21.987], [0.936, 3.166, 19.556], [4.612, 10.188, 17.983], [6.306, 3.476, 23.748], [2.864, 2.226, 19.502], [8.057, 0.715, 21.982], [1.065, 4.569, 18.005], [9.85, 4.602, 20.099], [1.054, 3.437, 21.798], [2.8, 8.728, 23.742], [6.304, 6.287, 23.801], [8.057, 2.182, 23.376], [6.304, 4.849, 22.277], [9.794, 5.784, 18.122], [4.556, 8.687, 21.79], [8.515, 1.745, 16.984], [3.196, 7.648, 19.03], [6.32, 0.841, 17.286], [6.278, 4.439, 20.167], [1.268, 9.928, 18.061], [9.887, 9.689, 19.974], [8.056, 7.434, 23.373], [7.924, 10.112, 18.213], [9.8, 3.474, 23.752], [9.234, 1.334, 15.179], [2.814, 0.962, 17.824], [1.051, 7.436, 23.375], [2.648, 4.684, 20.203], [9.801, 6.283, 23.803], [9.805, 10.096, 22.276], [9.804, 1.031, 23.803], [1.052, 5.963, 21.987], [4.653, 8.966, 19.607], [0.796, 6.921, 19.03], [9.238, 3.034, 13.988], [8.009, 3.404, 19.626], [2.804, 3.477, 23.753], [1.054, 2.182, 23.38], [4.147, 3.583, 15.577], [2.935, 7.695, 14.853], [8.618, 8.412, 16.362], [8.178, 4.593, 18.06], [7.781, 0.674, 13.939], [6.259, 6.131, 17.35], [10.234, 5.665, 14.151], [5.195, 6.776, 11.768], [9.821, 10.142, 16.218], [6.125, 1.929, 15.459], [5.389, 0.552, 13.252], [6.685, 9.57, 15.984], [6.525, 9.197, 13.872], [3.751, 10.182, 12.198], [2.797, 1.147, 15.75], [4.648, 8.409, 13.104]]}, "structure_after_r2SCAN": {"cell_angstrom": [10.5, 10.5, 29.0], "elements": "O Si Si O O Si Si O O Si O O Si O O O O O Si O O O O O O O O O Si O O Si O O O Si Si O O O Si O O O Si O O Si O O Si Si Si O Si O O O O Si O O Si Si Si O Si Si O O O O Hf Hf O Hf Hf O O O Hf Hf O O O O O O O O O O Hf O O O Hf Hf Hf O O O O O O Hf O Hf O O O O O O O O O Hf Hf Hf O O O Hf O O O Hf O O Hf Hf Hf O O Hf O O Hf O O Hf O Hf Tl Tl Ho O O Tl Tl Ho O O O O Ho Ho O O", "tags": "1000101111101001001100001010101011101111000010000101110001101010001001101211121122121222121222211212211122211212112222212111111212112122221111221111111111111111", "positions_angstrom": [[10.427, 0.098, 9.903], [2.773, 7.508, 6.078], [5.548, 6.995, 6.882], [3.584, 1.217, 7.823], [2.503, 1.669, 10.338], [3.217, 6.475, 8.589], [10.392, 6.512, 10.14], [0.575, 3.06, 11.728], [4.07, 10.177, 9.984], [2.027, 0.895, 14.251], [7.598, 2.61, 9.213], [2.497, 7.604, 7.678], [2.127, 2.646, 11.586], [8.548, 8.969, 5.92], [0.393, 4.509, 6.657], [9.153, 9.382, 11.74], [6.854, 7.806, 7.394], [10.115, 5.268, 9.02], [3.798, 1.139, 9.422], [0.648, 1.594, 14.476], [9.142, 8.653, 8.491], [6.147, 5.694, 6.121], [2.276, 0.732, 5.691], [8.913, 0.657, 7.458], [0.917, 5.852, 11.205], [10.33, 0.14, 5.313], [8.552, 4.133, 11.574], [8.212, 4.478, 7.364], [9.073, 0.176, 10.825], [4.796, 1.503, 5.541], [6.502, 5.592, 12.764], [2.027, 4.667, 6.611], [3.251, 6.475, 10.212], [9.076, 1.556, 11.582], [5.001, 2.167, 9.831], [0.05, 9.358, 8.911], [6.089, 3.258, 9.383], [2.677, 1.823, 12.909], [2.042, 9.947, 13.527], [6.852, 8.175, 11.59], [6.69, 4.342, 6.821], [7.545, 0.778, 5.197], [4.416, 7.71, 5.926], [2.776, 3.269, 6.201], [6.455, 1.642, 13.681], [5.593, 3.934, 7.964], [2.401, 5.958, 5.643], [9.656, 5.201, 7.472], [9.346, 6.672, 6.862], [6.471, 2.945, 12.741], [8.824, 0.057, 5.926], [9.517, 2.983, 12.196], [8.396, 7.955, 12.003], [0.614, 7.931, 9.637], [1.202, 10.078, 6.018], [2.55, 5.073, 8.099], [4.798, 6.534, 8.243], [9.078, 6.858, 11.017], [2.883, 4.049, 11.305], [6.364, 1.635, 5.954], [6.174, 4.41, 10.53], [6.475, 1.238, 7.536], [6.981, 4.296, 11.991], [3.366, 1.736, 6.308], [7.773, 1.135, 8.52], [0.888, 9.844, 7.609], [2.478, 5.613, 11.455], [8.456, 7.984, 7.186], [6.737, 3.186, 5.709], [3.193, 6.211, 12.721], [7.808, 0.143, 9.788], [1.851, 8.677, 5.425], [4.852, 3.201, 19.005], [4.706, 2.106, 22.894], [6.648, 2.037, 18.646], [10.033, 0.45, 17.81], [1.421, 8.605, 19.181], [2.954, 0.958, 23.318], [9.804, 1.958, 19.261], [4.41, 4.685, 17.644], [2.952, 10.024, 21.791], [6.458, 10.022, 21.789], [6.413, 9.904, 19.762], [4.705, 3.359, 21.312], [10.043, 6.397, 15.818], [6.457, 8.65, 23.259], [9.955, 8.648, 23.27], [8.216, 8.611, 21.308], [8.375, 7.893, 13.628], [2.953, 6.21, 23.32], [6.334, 7.515, 18.825], [4.705, 0.635, 21.504], [9.953, 4.769, 21.795], [8.205, 5.887, 21.5], [6.456, 0.957, 23.317], [2.998, 9.901, 19.642], [7.978, 8.669, 19.215], [4.705, 7.357, 22.891], [2.716, 5.674, 18.149], [1.197, 8.611, 21.308], [8.207, 3.361, 21.311], [8.857, 7.428, 17.899], [4.613, 1.976, 17.315], [1.149, 1.744, 17.574], [1.204, 0.638, 21.502], [2.952, 4.77, 21.798], [4.704, 5.884, 21.505], [1.08, 3.082, 19.141], [4.751, 9.975, 17.558], [6.456, 3.399, 23.266], [2.995, 2.151, 19.229], [8.207, 0.638, 21.499], [1.201, 4.452, 17.502], [9.992, 4.535, 19.614], [1.204, 3.36, 21.315], [2.951, 8.65, 23.259], [6.455, 6.209, 23.318], [8.207, 2.105, 22.893], [6.455, 4.771, 21.794], [9.924, 5.713, 17.674], [4.706, 8.609, 21.308], [8.776, 1.803, 16.727], [3.303, 7.527, 18.593], [6.373, 0.68, 17.017], [6.441, 4.378, 19.693], [1.345, 9.738, 17.581], [10.038, 9.578, 19.54], [8.206, 7.357, 22.89], [8.083, 10.108, 17.85], [9.951, 3.397, 23.269], [9.253, 1.347, 14.922], [2.964, 0.75, 17.689], [1.202, 7.358, 22.892], [2.808, 4.624, 19.721], [9.952, 6.205, 23.32], [9.955, 10.019, 21.793], [9.955, 0.954, 23.32], [1.202, 5.886, 21.504], [4.825, 8.753, 19.172], [0.932, 6.787, 18.599], [9.251, 3.086, 13.771], [8.162, 3.306, 19.14], [2.955, 3.4, 23.27], [1.204, 2.104, 22.897], [4.149, 3.39, 15.308], [2.765, 7.968, 14.793], [8.802, 8.285, 15.829], [8.309, 4.533, 17.585], [7.777, 0.672, 13.622], [6.419, 5.996, 16.817], [11.221, 4.796, 14.495], [5.146, 6.831, 11.735], [9.875, 10.103, 15.771], [6.297, 1.911, 15.271], [5.326, 0.629, 13.11], [6.808, 9.504, 15.717], [6.489, 9.267, 13.662], [3.671, 10.25, 12.1], [2.965, 0.896, 15.547], [4.574, 8.503, 12.966]]}, "notes_on_the_results": {"known_limit": "Where our DFT code holds a lanthanide's 4f shell in the core, it uses pslibrary's PAW files with an added f projector. That projector was set by agreement with VASP, so a repeat in VASP isn't wholly independent. "}, "run_times": ["melt and quench of 2 cells with the learned potential PET-MAD, 64 runs (160 atoms): 2,707 to 10,926 s each on 4 vCPUs (AMD EPYC, Intel Xeon).", "r²SCAN relaxation in our DFT code, 126 runs (160 atoms): 123 to 1,698 s each on 16 vCPUs (AMD EPYC, Intel Xeon).", "HSE06 single point in our DFT code, 4 runs (160 atoms): 469 to 783 s each on 16 vCPUs (AMD EPYC, Intel Xeon)."]}